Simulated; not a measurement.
{"material": "amorphous SiO₂/largely crystalline HfO₂ with an oxide layer of Hg", "family": "dipole layers between amorphous silica and largely crystalline hafnia", "design": {"dopant": "Hg", "codopant": null, "share": 50}, "added_cations_1e14_per_cm2": {"Hg": 7.26}, "method": "Learned potentials made this structure. NEP89 quenched the two films, and PET-MAD relaxed them, and then, with every mass set to 25 u, melted the middle of the stack at 5000 K, held it at 3200 K for 4.5 ps, cooled it to 1400 K in 9 ps and then to 100 K, and relaxed it. r²SCAN at 500 eV (PAW, Γ point, dipole correction) then relaxed it for up to 12 steps, towards 0.12 eV/Å. Atoms tagged 0 stayed where the potentials put them, and those tagged 2 moved as one body. The undoped stacks' and crystalline oxides' values were calculated beforehand in the DFT code, with the same PAW files. A threshold shift is the vacuum step of a blank, which is the same stack with a layer of HfO₂, less this stack's.", "check_against_measurements": "This method missed its check: for six elements, differences between mean shifts were 0.32 V off, where 0.25 was allowed and predicting no change gives 0.44. That supports a large change's direction, and not its size. The other quantities are unchecked. No measured shift was compared for Hg.", "limits": "There is no silicon channel, gate metal or fixed charge, and the layer was put at the interface by hand. The potentials have no explicit long-range electrostatics. PET-MAD's energies favour large dipoles more than r²SCAN's do, so it probably exaggerates differences between layers. The slab's free faces can set its gap. The melt's height is fixed by an assumed volume for each oxide, which the added thickness mostly repeats.", "note": "This is one small glass. Its step scatters from glass to glass by 0.6 to 1.2 V, depending on the layer, so only the mean of many is a prediction. A state's shares are as the DFT code divides it among the atoms, and another division would give other shares.", "zero_of_the_shifts": "The blank only adds HfO₂ to HfO₂, which should shift nothing, yet its vacuum step lies 0.26 ± 0.05 V from that of the stack with no layer, for an unknown cause. So the zero of these shifts is unsure by about that much, and those from the blank were mostly more negative than the measured ones.", "left_out_of_the_mean_because": "the gap was under 0.2 eV", "r2SCAN": {"vacuum_step_hafnia_less_silica_eV": -1.169, "slab_gap_eV": 0.016, "highest_filled_state_shares": {"Si": 0.01, "O": 0.82, "Hf": 0.03, "Hg": 0.15}, "lowest_empty_state_shares": {"Si": 0.01, "O": 0.84, "Hf": 0.03, "Hg": 0.13}, "threshold_shift_V": -0.683, "largest_force_left_eV_per_angstrom": 0.075, "dopants": {"Hg": {"effective_coordination_number": 2.04, "oxygen_bond_angstrom": 2.075, "share_of_its_oxygens_on_Si": 0.5, "share_of_its_oxygens_on_Hf": 0.5}}, "Si_O_Si_bridges": 43, "oxygens_on_one_Si": 10, "O_O_bonds": 0}, "structure_from_the_learned_potentials": {"cell_angstrom": [10.5, 10.5, 29.0], "elements": "Si Si Si O O O O O Si O O O O O O O O O Si O Si O O O Si O O O O O Si O Si O O Si Si O Si Si Si O O O Si O O O Si O O Si O Si Si O O O O O O O O Si O O O Si Si O Si Si Hf O O Hf Hf O Hf O O O O O O Hf O Hf O Hf Hf O O Hf Hf O O O O Hf O O Hf O O O O Hf Hf Hf O Hf O O O O O Hf O O O O O Hf O Hf Hf O Hf O O O Hf O Hf O O O O O Hf O O O Hg Hg O O O Hg Hg O Hg Hg O Hg O O Hg O", "tags": "1010001100100101101101001010101101011000111101100110110100011001010110001221222122211212222212121222111211211122111121211121212211112222212111211111111111111111", "positions_angstrom": [[5.5, 8.226, 11.461], [5.356, 6.507, 5.88], [5.519, 1.664, 9.251], [4.18, 5.397, 5.719], [1.628, 4.806, 5.648], [1.114, 8.47, 7.814], [6.454, 0.703, 10.181], [4.81, 4.591, 12.917], [8.049, 5.33, 6.092], [6.78, 2.412, 8.545], [0.481, 9.265, 10.435], [6.089, 2.103, 6.028], [2.906, 4.525, 7.943], [2.998, 0.887, 12.049], [0.042, 10.028, 6.016], [8.372, 2.663, 10.876], [3.333, 4.902, 15.428], [6.75, 5.894, 5.287], [2.959, 5.575, 9.185], [6.999, 8.197, 12.018], [1.043, 8.726, 6.222], [5.452, 8.058, 9.817], [2.514, 9.02, 5.663], [9.442, 9.755, 8.348], [0.782, 1.898, 9.382], [4.476, 9.098, 7.566], [0.039, 10.349, 13.011], [7.927, 3.803, 6.6], [2.368, 1.713, 9.485], [8.487, 1.21, 6.797], [9.452, 3.814, 10.476], [4.592, 2.368, 10.405], [0.017, 8.71, 8.972], [10.367, 4.425, 11.734], [3.513, 2.834, 6.006], [3.07, 2.022, 10.916], [7.646, 1.176, 11.211], [0.571, 7.324, 5.562], [4.574, 1.642, 6.38], [4.758, 7.742, 8.4], [3.994, 5.576, 11.969], [8.678, 10.443, 11.174], [4.735, 9.573, 11.921], [4.116, 0.096, 14.322], [0.358, 5.767, 6.001], [0.098, 3.345, 9.43], [0.268, 1.279, 10.772], [5.62, 6.753, 7.463], [9.351, 6.058, 8.526], [1.554, 5.493, 9.993], [8.772, 5.021, 9.641], [4.083, 9.208, 5.986], [4.056, 5.22, 10.343], [1.458, 4.712, 11.438], [9.804, 0.37, 7.22], [9.704, 7.382, 9.324], [4.896, 7.964, 5.261], [0.142, 5.61, 7.621], [4.504, 1.344, 7.984], [7.067, 1.332, 12.721], [2.382, 5.624, 12.415], [0.369, 1.413, 7.924], [4.37, 0.25, 5.562], [3.953, 3.571, 16.108], [9.456, 5.36, 5.265], [3.469, 8.674, 16.743], [3.315, 7.041, 8.567], [10.29, 10.386, 11.436], [3.524, 10.049, 12.902], [8.207, 6.273, 7.412], [3.06, 4.377, 6.32], [7.349, 2.369, 7.009], [6.618, 7.414, 18.08], [9.911, 5.203, 23.683], [6.414, 8.01, 23.738], [8.137, 10.214, 19.46], [1.165, 9.161, 23.307], [9.913, 10.453, 23.684], [8.162, 3.91, 23.312], [6.318, 3.889, 19.581], [1.163, 7.691, 21.917], [1.161, 5.167, 21.725], [2.912, 5.203, 23.678], [4.187, 0.77, 17.883], [1.216, 1.016, 18.151], [2.913, 1.327, 22.208], [9.901, 3.776, 19.832], [8.165, 9.16, 23.312], [6.41, 2.76, 23.739], [6.412, 1.324, 22.214], [1.162, 3.911, 23.306], [8.161, 2.439, 21.925], [10.436, 6.986, 15.834], [2.914, 6.577, 22.208], [8.08, 4.819, 19.606], [4.671, 10.416, 21.726], [2.955, 2.288, 16.193], [2.914, 8.013, 23.734], [4.668, 5.167, 21.727], [4.663, 3.911, 23.309], [1.195, 3.538, 18.102], [2.878, 6.346, 20.1], [1.13, 10.134, 19.598], [8.164, 7.69, 21.922], [9.966, 6.339, 20.071], [1.214, 6.245, 18.115], [8.162, 5.164, 21.728], [2.812, 7.6, 18.306], [9.955, 7.514, 18.388], [2.833, 2.353, 18.441], [4.666, 7.691, 21.92], [9.911, 1.325, 22.211], [3.062, 9.095, 19.644], [10.128, 2.864, 15.926], [8.599, 0.802, 17.807], [6.295, 7.517, 16.115], [8.162, 10.415, 21.729], [3.198, 0.059, 16.077], [6.412, 5.201, 23.686], [9.877, 1.08, 20.027], [6.481, 6.378, 20.055], [4.66, 6.532, 18.19], [1.161, 10.416, 21.724], [10.019, 2.336, 18.308], [9.916, 8.012, 23.735], [4.726, 10.405, 19.609], [4.667, 9.161, 23.309], [1.161, 2.44, 21.917], [1.19, 4.922, 19.638], [8.301, 8.684, 17.922], [6.46, 0.939, 20.097], [8.244, 6.16, 18.08], [6.414, 6.574, 22.212], [4.664, 2.441, 21.919], [9.912, 6.576, 22.21], [6.413, 10.451, 23.687], [2.914, 10.453, 23.677], [4.243, 3.812, 17.728], [2.911, 2.763, 23.732], [1.06, 8.744, 18.107], [4.681, 4.997, 19.574], [2.922, 1.11, 20.126], [9.913, 2.762, 23.736], [9.835, 9.041, 19.856], [8.227, 10.197, 15.973], [4.783, 6.357, 15.493], [2.485, 8.849, 13.129], [5.392, 3.129, 15.43], [1.377, 10.339, 15.569], [0.118, 1.371, 14.528], [6.905, 3.215, 16.711], [4.618, 7.036, 12.129], [10.473, 4.923, 15.792], [5.859, 2.913, 12.916], [2.977, 3.806, 19.908], [1.211, 8.098, 14.592], [8.396, 3.524, 17.935], [6.187, 9.103, 19.145], [7.494, 9.188, 13.743], [2.267, 3.298, 11.494]]}, "structure_after_r2SCAN": {"cell_angstrom": [10.5, 10.5, 29.0], "elements": "Si Si Si O O O O O Si O O O O O O O O O Si O Si O O O Si O O O O O Si O Si O O Si Si O Si Si Si O O O Si O O O Si O O Si O Si Si O O O O O O O O Si O O O Si Si O Si Si Hf O O Hf Hf O Hf O O O O O O Hf O Hf O Hf Hf O O Hf Hf O O O O Hf O O Hf O O O O Hf Hf Hf O Hf O O O O O Hf O O O O O Hf O Hf Hf O Hf O O O Hf O Hf O O O O O Hf O O O Hg Hg O O O Hg Hg O Hg Hg O Hg O O Hg O", "tags": "1010001100100101101101001010101101011000111101100110110100011001010110001221222122211212222212121222111211211122111121211121212211112222212111211111111111111111", "positions_angstrom": [[5.518, 8.214, 11.403], [5.356, 6.507, 5.88], [5.534, 1.656, 9.229], [4.18, 5.397, 5.719], [1.628, 4.806, 5.648], [1.114, 8.47, 7.814], [6.472, 0.684, 10.153], [4.912, 4.626, 12.779], [8.049, 5.33, 6.092], [6.78, 2.412, 8.545], [0.531, 9.252, 10.421], [6.089, 2.103, 6.028], [2.906, 4.525, 7.943], [3.067, 0.997, 12.006], [0.042, 10.028, 6.016], [8.423, 2.64, 10.823], [3.787, 5.056, 15.253], [6.75, 5.894, 5.287], [2.946, 5.587, 9.165], [6.989, 8.154, 12.014], [1.043, 8.726, 6.222], [5.504, 8.007, 9.789], [2.514, 9.02, 5.663], [9.442, 9.755, 8.348], [0.812, 1.922, 9.357], [4.476, 9.098, 7.566], [0.098, 10.332, 12.957], [7.927, 3.803, 6.6], [2.401, 1.764, 9.439], [8.487, 1.21, 6.797], [9.48, 3.823, 10.461], [4.638, 2.423, 10.363], [0.017, 8.71, 8.972], [10.384, 4.432, 11.733], [3.513, 2.834, 6.006], [3.114, 2.108, 10.848], [7.689, 1.162, 11.15], [0.571, 7.324, 5.562], [4.574, 1.642, 6.38], [4.758, 7.742, 8.4], [4.008, 5.609, 11.925], [8.727, 10.43, 11.119], [4.768, 9.615, 11.716], [4.409, 0.164, 14.127], [0.358, 5.767, 6.001], [0.138, 3.369, 9.426], [0.331, 1.282, 10.755], [5.62, 6.753, 7.463], [9.351, 6.058, 8.526], [1.546, 5.544, 9.99], [8.778, 5.02, 9.644], [4.083, 9.208, 5.986], [4.051, 5.245, 10.317], [1.465, 4.75, 11.418], [9.804, 0.37, 7.22], [9.702, 7.383, 9.332], [4.896, 7.964, 5.261], [0.142, 5.61, 7.621], [4.504, 1.344, 7.984], [7.138, 1.333, 12.664], [2.403, 5.638, 12.418], [0.369, 1.413, 7.924], [4.37, 0.25, 5.562], [4.45, 3.702, 15.843], [9.456, 5.36, 5.265], [3.938, 8.763, 16.391], [3.315, 7.041, 8.567], [10.332, 10.384, 11.374], [3.684, 10.182, 12.761], [8.207, 6.273, 7.412], [3.06, 4.377, 6.32], [7.349, 2.369, 7.009], [7.173, 7.498, 17.784], [10.48, 5.295, 23.359], [6.983, 8.102, 23.414], [8.701, 10.291, 19.17], [1.733, 9.253, 22.983], [10.482, 10.545, 23.36], [8.73, 4.003, 22.988], [6.89, 4.039, 19.3], [1.732, 7.783, 21.593], [1.73, 5.259, 21.401], [3.48, 5.296, 23.354], [4.741, 0.854, 17.567], [1.826, 1.057, 17.764], [3.482, 1.42, 21.884], [10.472, 3.841, 19.52], [8.734, 9.252, 22.988], [6.978, 2.853, 23.415], [6.981, 1.416, 21.89], [1.731, 4.003, 22.983], [8.729, 2.532, 21.601], [10.764, 7.057, 15.702], [3.482, 6.67, 21.885], [8.704, 4.925, 19.294], [5.24, 10.509, 21.402], [3.469, 2.404, 15.91], [3.482, 8.106, 23.41], [5.237, 5.26, 21.403], [5.232, 4.003, 22.985], [1.749, 3.611, 17.8], [3.452, 6.433, 19.763], [1.685, 10.209, 19.287], [8.732, 7.782, 21.599], [10.496, 6.402, 19.726], [1.774, 6.321, 17.797], [8.731, 5.256, 21.404], [3.347, 7.68, 17.998], [10.492, 7.604, 18.045], [3.391, 2.455, 18.163], [5.234, 7.784, 21.596], [10.479, 1.417, 21.887], [3.615, 9.183, 19.31], [10.65, 2.929, 15.682], [9.135, 0.908, 17.52], [6.794, 7.655, 15.787], [8.731, 10.507, 21.405], [3.577, 0.167, 15.91], [6.981, 5.293, 23.362], [10.479, 1.149, 19.685], [7.041, 6.462, 19.705], [5.207, 6.645, 17.855], [1.73, 10.509, 21.401], [10.576, 2.406, 17.998], [10.485, 8.105, 23.411], [5.283, 10.491, 19.306], [5.235, 9.253, 22.985], [1.729, 2.532, 21.594], [1.738, 5.001, 19.327], [8.825, 8.78, 17.628], [7.022, 1.041, 19.753], [8.79, 6.238, 17.732], [6.983, 6.667, 21.888], [5.232, 2.534, 21.595], [10.481, 6.668, 21.886], [6.982, 10.543, 23.364], [3.483, 10.546, 23.353], [4.793, 3.907, 17.457], [3.48, 2.856, 23.409], [1.607, 8.827, 17.781], [5.192, 5.112, 19.257], [3.472, 1.195, 19.8], [10.482, 2.855, 23.412], [10.4, 9.117, 19.534], [8.48, 10.411, 15.736], [5.263, 6.476, 15.214], [2.582, 9.02, 12.993], [5.898, 3.31, 15.169], [1.724, 10.37, 15.292], [0.348, 1.438, 14.268], [7.421, 3.323, 16.446], [4.576, 7.096, 12.121], [10.945, 4.99, 15.589], [5.987, 2.968, 12.734], [3.526, 3.898, 19.621], [1.442, 8.215, 14.475], [8.935, 3.591, 17.659], [6.72, 9.169, 18.858], [7.544, 9.173, 13.704], [2.285, 3.346, 11.454]]}, "run_times": ["melt and quench of 2 cells with the learned potential PET-MAD, 64 runs (160 atoms): 2,447 to 7,797 s each on 4 vCPUs (AMD EPYC, Intel Xeon).", "r²SCAN relaxation, 121 runs (160 atoms): 114 to 1,939 s each on 16 vCPUs (AMD EPYC, Intel Xeon).", "HSE06 single point, 3 runs (160 atoms): 553 to 1,151 s each on 16 vCPUs (AMD EPYC, Intel Xeon)."]}